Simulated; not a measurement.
{"formula": "IrPSe", "space_group": "Pca2_1", "property": "band gap under pressure", "method": {"name": "r²SCAN, from cells of slightly less and more volume with the shape and atoms relaxed, at 0 K", "program": "dft", "known_error": "In our tests of r²SCAN on nine mostly stiff crystals without moments, the gap's dE/d ln V was on average 1.0 eV from the measured one and its dE/dP 7 meV per GPa, though a soft crystal's error per GPa can be many times that."}, "notes": ["The slopes leave out spin–orbit coupling, which can change them.", "The remaining notes are on the crystal's structure and ground state.", "The gap in r²SCAN is typically 20 to 30% too narrow, by our tests."], "caution": "Some of these results are doubtful; see the notes after them.", "values": {"gap_slope_with_pressure_meV_per_GPa": -4.7, "gap_slope_with_log_volume_eV": 0.86, "least_direct_gap_slope_with_log_volume_eV": -2.45, "hydrostatic_bulk_modulus_GPa": 182}, "structure": {"cell": {"a": 5.826, "b": 5.873, "c": 5.805}, "sites": [["Ir", "4a", 0.0155, 0.2309, 0], ["P", "4a", 0.1163, 0.1258, 0.3775], ["Se", "4a", 0.1135, 0.6405, 0.1059]], "relaxed_in": "r²SCAN", "starting_structure": "a calculated one from the Open Quantum Materials Database"}, "ground_state": {"method": "r²SCAN", "program": "dft", "energy_above_hull_meV_per_atom": 0, "band_gap_eV": 1.57, "band_gap_with_spin_orbit_eV": 1.48, "magnetic_order": "none"}, "notes_on_the_results": {"notes": ["With 2% less and more volume (steps of 0.02 in ln V), and the shape and atoms relaxed, the pressure changes by +3.84 and −3.46 GPa, which is a bulk modulus of 182 GPa. Each 1% of volume changes a by 0.32%, b by 0.36% and c by 0.32%.", "The r²SCAN gap changes by −20 meV when squeezed and by +14 meV when stretched, so dE/d ln V is 0.86 eV and dE/dP is −4.7 meV per GPa.", "The least direct gap changes by +47 meV when squeezed and by −51 meV when stretched, so its dE/d ln V is −2.45 eV and its dE/dP is 13.4 meV per GPa.", "A slope of under 1 eV in the volume is within the method's error, so even its sign is unsure."]}, "run_times": {"this_property": ["r²SCAN relaxation in a fixed cell, 6 runs (12 atoms, 200 k-points): from 16 s (3 steps) to 27 s (4 steps) on 16 vCPUs (AMD EPYC), summing to 2.2 min.", "r²SCAN single point with band energies, 3 runs (12 atoms, 54 k-points, bands at 44 k-points): 29 to 32 s each on 4 vCPUs (AMD EPYC), summing to 91 s.", "Together these used 41 vCPU-minutes."]}}